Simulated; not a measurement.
{"formula": "Y3AlS6", "space_group": "Cmc2_1", "property": "band gap", "method": {"name": "HSE06, without phonons or spin–orbit coupling, but for the values that name the coupling", "program": "dft", "known_error": "In our tests on 150 semiconductors to which it gave 1 to 4 eV, HSE06 missed the measured gap by 0.3 eV on average, and was up to about 1 eV too narrow in ionic ones."}, "notes": ["Coordinates of k are in the reciprocal axes of the conventional cell."], "structure": {"cell": {"a": 10.691, "b": 13.279, "c": 6.44}, "sites": [["Y", "4a", 0, 0.0988, 0], ["Y", "8b", 0.1846, 0.3997, 0.0864], ["Al", "4a", 0, 0.2995, 0.6271], ["S", "4a", 0, 0.2837, 0.2795], ["S", "4a", 0, 0.4575, 0.7654], ["S", "8b", 0.1627, 0.0296, 0.2924], ["S", "8b", 0.1635, 0.2333, 0.7988]], "relaxed_in": "r²SCAN", "starting_structure": "a calculated one from the Alexandria database"}, "values": {"band_gap_eV": 3.22, "gap_type": "direct", "valence_top_at": "zone-boundary point k = (0, 1, 0)", "conduction_bottom_at": "zone-boundary point k = (0, 1, 0)", "least_direct_gap_eV": 3.22, "band_gap_with_spin_orbit_eV": 3.21}, "ground_state": {"method": "r²SCAN", "program": "dft", "energy_above_hull_meV_per_atom": 0, "band_gap_eV": 2.64, "magnetic_order": "none"}, "notes_on_the_results": {"notes": ["The valence bands are as high at Γ, to within 0.01 eV.", "The gap with spin–orbit coupling is HSE06's, less the 0.01 eV that the coupling takes from the gap in r²SCAN on this structure."]}, "run_times": {"this_property": ["HSE06 single point with band energies (20 atoms, 36 k-points, bands at 6 k-points): 59 s on 32 vCPUs (AMD EPYC).", "r²SCAN+SOC single point with band energies (20 atoms, 24 k-points, with a search for the band edges over many further k-points): 1.8 min on 16 vCPUs (AMD EPYC).", "Together these used 61 vCPU-minutes.", "Of these, the runs added for a study of the band edges with spin–orbit coupling (methods run: r²SCAN+SOC) used 29 vCPU-minutes.", "A calculation may also rest on runs that weren't added for it."]}}